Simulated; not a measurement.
{"formula": "Ni2RhInB", "space_group": "P4/mmm", "property": "plasma frequency and Fermi velocity", "method": {"name": "r²SCAN", "program": "The DFT code and BoltzTraP2 26.3.1", "known_error": "In our tests on 28 metals, its plasma frequencies missed the measured ones by 13% in the median and were mostly too high, most of all in the magnets Fe and FeSn, at 1.7 and 2.6 times the measured."}, "notes": ["BoltzTraP2 interpolated the bands from 294 irreducible k-points. The sums over the Fermi surface are at 300 K, without spin–orbit coupling. The plasma frequency is Drude's, unscreened. All electrons are taken to have one mean free path λ, which isn't calculated. Correlations that make electrons heavier are left out."], "values": {"plasma_frequency_eV": 4.13, "rms_fermi_velocity_1e5_m_per_s": 3.59, "resistivity_times_mean_free_path_1e-16_ohm_m2": 11.7, "lowest_plasma_frequency_eV": 3.69, "highest_plasma_frequency_eV": 4.33, "resistivity_times_mean_free_path_along_best_axis_1e-16_ohm_m2": 10.9, "resistivity_times_mean_free_path_along_worst_axis_1e-16_ohm_m2": 13.8}, "structure": {"cell": {"a": 3.916, "c": 4.053}, "sites": [["Ni", "2e", 0, 0.5, 0.5], ["Rh", "1a", 0, 0, 0], ["In", "1c", 0.5, 0.5, 0], ["B", "1b", 0, 0, 0.5]], "relaxed_in": "r²SCAN", "starting_structure": "a calculated one from the Alexandria database"}, "ground_state": {"method": "r²SCAN", "program": "dft", "energy_above_hull_meV_per_atom": 91, "magnetic_order": "none"}, "notes_on_the_results": {"notes": ["The plasma frequency is 4.33 eV in the ab plane and 3.69 along c, with a root mean square of 4.13. On their own k-mesh, these sums have 0.63 states per eV and atom at the Fermi level.", "The resistivity times λ is 10.9 × 10⁻¹⁶ Ω m² in the ab plane and 13.8 along c, with a harmonic mean of 11.7."]}, "run_times": {"this_property": ["r²SCAN single point with band energies, 3 runs (5 atoms, 686 k-points): from 10 s (bands at 120 k-points) to 12 s (bands at 320 k-points) on 4 vCPUs (AMD EPYC), summing to 33 s.", "BoltzTraP2, band interpolation and Boltzmann transport, 2 runs (5 atoms, 3 bands): 4 s (120 irreducible k-points) and 4 s (294 irreducible k-points) on 4 vCPUs (AMD EPYC).", "Together these used 2.7 vCPU-minutes."]}}